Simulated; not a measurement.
{"formula": "Cr8Ru", "space_group": "I4/mmm", "property": "magnetic moments under pressure", "method": {"name": "r²SCAN, from cells of slightly less and more volume with the shape and atoms relaxed, at 0 K", "program": "dft", "known_error": "In our tests of r²SCAN on three strongly magnetic metals, the net moment's fall with pressure was within 12% of the measured one in two of them, but three times too small in YFe₂, and in 29 crystals whose d ln m/d ln V was 1 or more, another meta-GGA found no magnetic order in half, and typically differed by a factor of two in the rest."}, "notes": ["r²SCAN can give V, Cr or Mn moments that are too large, or that the real metal lacks, and may then make it far too soft. In one test, on ten metals in which a third or more of the atoms were of those elements and had at least 1 μB, three bulk moduli were 24 to 43% below the measured ones, and the rest within 18%.", "The remaining notes are on the crystal's structure and ground state.", "r²SCAN puts the magnetic metals Cr, Fe and Co too low in energy beside many of their compounds, so one that has been made can seem unstable, most of all where that element is among its competing phases.", "r²SCAN can give a metal moments that are too large, or that the real one lacks, and can choose the wrong order.", "r²SCAN's large moments on Cr made several metals' volumes over 5% too large in our tests."], "structure": {"cell": {"a": 8.9, "c": 2.953}, "sites": [["Cr", "8h", 0.3313, 0.3313, 0], ["Cr", "8i", 0.3319, 0, 0], ["Ru", "2a", 0, 0, 0]], "relaxed_in": "r²SCAN", "starting_structure": "a calculated one from the Alexandria database"}, "values": {"log_moment_slope_with_log_volume": 1.75, "hydrostatic_bulk_modulus_GPa": 128}, "ground_state": {"method": "r²SCAN", "program": "dft", "energy_above_hull_meV_per_atom": 49, "magnetic_order": "antiferromagnetic"}, "notes_on_the_results": {"notes": ["With 2% less and more volume (steps of 0.02 in ln V), and the shape and atoms relaxed, in the same magnetic order, the pressure changes by +2.69 and −2.42 GPa, which is a bulk modulus of 128 GPa. Each 1% of volume changes a by 0.34% and c by 0.33%.", "The integral of the spin density's size, which is 2.41 μB per atom, changes by −3.55% when squeezed and by +3.45% when stretched, so d ln m/d ln V is 1.75."]}, "run_times": {"this_property": ["r²SCAN relaxation in a fixed cell, 5 runs (18 atoms, 352 k-points, spin-polarised): from 18 s (1 step) to 61 s (3 steps) on 16 vCPUs (AMD EPYC), summing to 3.2 min."]}}